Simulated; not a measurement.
{"formula": "HfZrO4", "space_group": "P2_1", "property": "a dopant's or impurity's charge states, levels and formation energy", "of": {"defect": "P on O's site", "site": ["O", "2a", 0.428, 0.1385, 0.3663]}, "series": ["Guests on O's site in HfZrO4 (P2_1)", "P on O's site in different crystals"], "results": {"r²SCAN": {"method": {"name": "r²SCAN supercell at one k-point, searched from several starting structures in PBEsol, corrected for its size, and set against HSE06's band edges, with the energies of the states that are stable or nearly so from a larger supercell of 192 atoms", "program": "VASP 6.6.1 for the supercells and the alignment of the band edges, and our DFT code for the host's permittivities, gap in HSE06 and competing phases, with our own scripts for the search, the relaxations and the size correction", "known_error": "As it's run here, 23 levels of single acceptors were 0.20 eV from measured ones on average, or 48% of their mean depth, and mostly too deep. It gave no value for 1 more, which may be the harder ones. The tests of the method as it's run here weren't blind: the calculation, and our rules for which values count, were refined after results on those cases had been seen, though nothing was fitted to them. With earlier builds and no larger supercell, a blind test missed our pass mark on 15 acceptors, whose depths were 0.20 eV from measured ones on average (75% of the mean depth), and mostly too large. Formation energies were checked only for 8 interstitial 3d metals in Si, and were 0.43 eV (16%) from measured ones on average, and mostly too low.", "formation_energies": "They are VASP's, all lowered by 0.13 eV, which is our DFT code's difference from it on single points at a charge of +1, each with its own elements. That is because VASP's PAW files here are lighter."}, "values": {"host_band_gap_in_HSE06_eV": 5.71, "stable_charges": [5, 3, 1, -1], "further_charges_may_be_stable": true, "transition_levels": [{"charges": "+5/+3", "above_valence_band_eV": 2.46, "below_conduction_band_eV": 3.24}, {"charges": "+3/+1", "above_valence_band_eV": 2.75, "below_conduction_band_eV": 2.95}, {"charges": "+1/-1", "above_valence_band_eV": 3.21, "below_conduction_band_eV": 2.5}], "formation_energy_with_fermi_level_at_valence_band_top_eV": {"+5": -9.24, "+4": -6.08, "+3": -4.31, "+2": -1.19, "+1": 1.2, "0": 4.51, "-1": 7.62}, "formation_energy_with_fermi_level_in_mid_gap_eV": 4.06, "growth_for_these_energies": {"favours_the_defect": "most", "chemical_potentials_from_elements_at_0_K_eV": {"P": 0.0, "O": -3.99}, "in_equilibrium_with": ["the phases into which the crystal would decompose, in its place", "solid ZrP₂ from the Materials Project", "solid ZrO₂ from the Materials Project"]}, "capture_of_a_carrier": {"charge_before": -1, "captures": "hole", "zero_phonon_line_eV": 3.12, "relaxation_energy_eV": 0.88, "mean_phonon_energy_meV": 58, "huang_rhys_factor": 15.2, "classical_barrier_to_nonradiative_capture_eV": 1.41, "emission_peak_if_radiative_eV": 2.23, "emission_width_at_300_K_eV": 0.59}}, "bader_charges": {"method": "Bader's partition of r²SCAN's density in our DFT code, on VASP's structures and spins, in units of e. They are usually much smaller than formal charges.", "by_the_cell's_charge": {"+5": {"guest": 2.35, "atom_that_it_replaces": -1.34, "nearest_neighbours": [{"element": "O", "count": 3, "mean_charge": -1.51, "in_the_perfect_crystal": -1.36}]}, "+3": {"guest": 1.04, "atom_that_it_replaces": -1.34, "nearest_neighbours": [{"element": "O", "count": 2, "mean_charge": -1.46, "in_the_perfect_crystal": -1.36}]}, "+1": {"guest": -0.24, "atom_that_it_replaces": -1.34, "nearest_neighbours": [{"element": "O", "count": 1, "mean_charge": -1.43, "in_the_perfect_crystal": -1.36}]}, "−1": {"guest": -1.32, "atom_that_it_replaces": -1.34, "nearest_neighbours": [{"element": "Hf", "count": 1, "mean_charge": 2.56, "in_the_perfect_crystal": 2.74}, {"element": "Zr", "count": 3, "mean_charge": 2.53, "in_the_perfect_crystal": 2.69}, {"element": "O", "count": 5, "mean_charge": -1.35, "in_the_perfect_crystal": -1.36}]}}}, "second_code": {"method": "Our DFT code repeated the stable states in r²SCAN as single points on VASP's structures and spins, with its own PAW files and its own energies of the elements. It then searched each for a lower electronic state, with the spin free and the atoms held. The structures, the band edges, any change in a larger supercell and any hydrogen-like estimate are taken from the first calculation, so those aren't checked.", "levels_above_valence_band": {"(+5/+3)": {"VASP_eV": 2.46, "dft_eV": 2.49, "difference_as_percent_of_the_gap": 0.5}, "(+3/+1)": {"VASP_eV": 2.75, "dft_eV": 2.76, "difference_as_percent_of_the_gap": 0.0}, "(+1/−1)": {"VASP_eV": 3.21, "dft_eV": 3.23, "difference_as_percent_of_the_gap": 0.3}}, "formation_energy_from_the_elements_in_mid_gap": {"VASP_eV": 8.18, "dft_eV": 8.05, "difference_as_percent": -1.6}, "search_by_charge": {"+5": "It found no state more than 0.05 eV lower.", "+3": "It found no state more than 0.05 eV lower.", "+1": "It found no state more than 0.05 eV lower.", "−1": "It found no state more than 0.05 eV lower."}}, "g0w0": {"method": "Our DFT code ran G₀W₀ from r²SCAN, without spin–orbit coupling, on the host's own cell, with a k-mesh of 3×3×3, and on the defect's closed shells, with the supercell's 96 sites and one k-point. A closed shell's quasiparticle gives the level with the atoms held, and our own code corrects that for the cell's size, taking its charge as a point. VASP's energy of the relaxation that follows is added where an electron leaves, and subtracted where one arrives. A level that takes several electrons at once is the mean of its steps. These levels weren't converged in the cell's size or checked against measurements, and a d or f level can depend strongly on the functional from which G₀W₀ starts.", "host's_gap_eV": 6.01, "levels": {"(+5/+3)": {"r²SCAN's_level_as_percent_of_HSE06's_gap": 43, "G₀W₀'s_level_above_its_valence_band_eV": 2.61, "as_percent_of_its_gap": 43, "steps": [{"from_charge": 5, "to_charge": 4, "G₀W₀'s_level_with_the_atoms_held_eV": 5.04, "change_in_a_larger_supercell_eV": -0.15}, {"from_charge": 3, "to_charge": 4, "G₀W₀'s_level_with_the_atoms_held_eV": 0.93, "r²SCAN's_relaxation_energy_eV": 1.0, "change_in_a_larger_supercell_eV": -0.14}]}, "(+3/+1)": {"r²SCAN's_level_as_percent_of_HSE06's_gap": 48, "G₀W₀'s_level_above_its_valence_band_eV": 2.86, "as_percent_of_its_gap": 48, "steps": [{"from_charge": 3, "to_charge": 2, "G₀W₀'s_level_with_the_atoms_held_eV": 4.91, "change_in_a_larger_supercell_eV": -0.15}, {"from_charge": 1, "to_charge": 2, "G₀W₀'s_level_with_the_atoms_held_eV": 1.3, "r²SCAN's_relaxation_energy_eV": 1.06, "change_in_a_larger_supercell_eV": 0.03}]}, "(+1/−1)": {"r²SCAN's_level_as_percent_of_HSE06's_gap": 56, "G₀W₀'s_level_above_its_valence_band_eV": 3.34, "as_percent_of_its_gap": 56, "steps": [{"from_charge": 1, "to_charge": 0, "G₀W₀'s_level_with_the_atoms_held_eV": 5.21, "r²SCAN's_relaxation_energy_eV": 1.67, "change_in_a_larger_supercell_eV": -0.02}, {"from_charge": -1, "to_charge": 0, "G₀W₀'s_level_with_the_atoms_held_eV": 2.29, "r²SCAN's_relaxation_energy_eV": 0.89}]}}}}, "HSE06": {"method": {"name": "HSE06 supercell at one k-point, with the atoms relaxed from where r²SCAN left them after a search in PBEsol, and corrected for its size, with r²SCAN's changes of energy in a larger supercell of 192 atoms", "program": "Our DFT code, after the semilocal runs in VASP 6.6.1, with our own scripts for the search, the relaxations and the size correction", "known_error": "As it's run here, 22 levels of single acceptors were 0.12 eV from measured ones on average, or 29% of their mean depth. It gave no value for 2 more, which may be the harder ones. The tests of the method as it's run here weren't blind: the calculation, and our rules for which values count, were refined after results on those cases had been seen, though nothing was fitted to them."}, "values": {"host_band_gap_eV": 5.74, "stable_charges": [5, 3, 1, -1], "further_charges_may_be_stable": true, "transition_levels": [{"charges": "+5/+3", "above_valence_band_eV": 2.66, "below_conduction_band_eV": 3.08}, {"charges": "+3/+1", "above_valence_band_eV": 2.84, "below_conduction_band_eV": 2.89}, {"charges": "+1/-1", "above_valence_band_eV": 3.32, "below_conduction_band_eV": 2.42}]}}, "DD-RSH-CAM": {"method": {"name": "DD-RSH-CAM supercell at one k-point, with the atoms relaxed from where r²SCAN left them after a search in PBEsol, and corrected for its size, with r²SCAN's changes of energy in a larger supercell of 192 atoms", "program": "Our DFT code, after the semilocal runs in VASP 6.6.1, with our own scripts for the search, the relaxations and the size correction", "known_error": "As it's run here, 20 levels of single acceptors were 0.53 eV from measured ones on average, or 122% of their mean depth, and mostly too deep. We count that as a miss. It gave no value for 4 more, which may be the harder ones. The tests of the method as it's run here weren't blind: the calculation, and our rules for which values count, were refined after results on those cases had been seen, though nothing was fitted to them."}, "values": {"host_band_gap_eV": 6.72, "stable_charges": [5, 3, 1, -1], "further_charges_may_be_stable": true, "transition_levels": [{"charges": "+5/+3", "above_valence_band_eV": 3.42, "below_conduction_band_eV": 3.3}, {"charges": "+3/+1", "above_valence_band_eV": 3.54, "below_conduction_band_eV": 3.19}, {"charges": "+1/-1", "above_valence_band_eV": 3.97, "below_conduction_band_eV": 2.76}]}}}, "formation_energy_from_the_elements_in_mid_gap": {"about": "The guest comes from its element at 0 K, and any atom that it replaces returns to its own, so no compound limits their chemical potentials. The Fermi level is in the middle of HSE06's gap, and each method has its own lowest charge there. The elements have r²SCAN's structures and magnetic orders in each method, but for weak moments and moves worth under 0.05 eV, and any change that r²SCAN found in a larger supercell is added in each. Unless it's noted otherwise, the r²SCAN and rev-vdW-DF2 values are VASP's, shifted by our DFT code's difference from it on single points in r²SCAN. The HSE06 value comes from the same code and supercells as its levels, with no dispersion forces. The rev-vdW-DF2 value comes from single points in VASP on r²SCAN's structures and spins, at each charge within 0.5 eV of the lowest in r²SCAN. HSE06's and rev-vdW-DF2's formation energies haven't been checked against measurements.", "r²SCAN": {"program": "VASP, shifted towards our DFT code", "charge": 1, "energy_eV": 8.05}, "HSE06": {"program": "our DFT code", "charge": 1, "energy_eV": 7.77, "by_charge_with_fermi_level_at_valence_band_top_eV": {"+5": -6.1, "+3": -0.78, "+1": 4.9, "−1": 11.54}}, "rev-vdW-DF2": {"program": "VASP, shifted towards our DFT code", "charge": 1, "energy_eV": 7.79}, "agreement": {"on_the_sign": "they agree", "spread_eV": 0.28, "spread_as_percent_of_the_mean_size": 4}}, "explaining_quantities": {"about": "These are for the first supercell, and the charges that came out stable, except those whose energy is only an estimate. Each functional relaxes from the last one's structure, and stops once it's predicted to gain under 8 meV more (16 in r²SCAN, after its first step), so distances may be a few hundredths of an Å off its own minimum, or still the last one's. One k-point can split bonds that should be equal, by as much as 6% for a soft centre in a narrow gap, and so a splitting of that size doesn't show a real distortion. A guest's move off its site may be false too. Orbitals are Kohn–Sham ones at the supercell's one k-point, which misses the band edges, and count from that functional's own valence-band top with no correction for the cell's charge, so they aren't transition levels. The nearest atoms needn't all be bonded.", "host_band_edges_on_r²SCAN's_structure_with_the_mean_potentials_aligned": {"r²SCAN": {"valence_band_top_eV": 0.0, "conduction_band_bottom_eV": 4.57}, "HSE06": {"valence_band_top_eV": -0.73, "conduction_band_bottom_eV": 4.98}}, "host_static_permittivity_in_r²SCAN_principal_values": [20.5, 24.6, 25.8], "r²SCAN": {"moments_and_shares": "within VASP's atomic spheres", "nearest_atoms_of_the_replaced_atom_Å": {"Zr": [2.04], "Hf": [2.13], "O": [2.53]}, "by_charge": {"+5": {"nearest_atoms_Å": {"O": [1.62, 1.62, 2.37]}, "guest_off_its_site_Å": 1.42, "largest_move_of_a_host_atom_Å": 2.38, "the_cell's_moment_μB": 0, "highest_filled_orbital": {"eV": 0.62, "percent_on_the_guest": 26}, "lowest_empty_orbital": {"eV": 4.3, "percent_on_the_guest": 1}}, "+3": {"nearest_atoms_Å": {"O": [1.66], "Hf": [2.34], "Zr": [2.49]}, "guest_off_its_site_Å": 1.14, "largest_move_of_a_host_atom_Å": 0.65, "the_cell's_moment_μB": 0, "highest_filled_orbital": {"eV": 1.26, "percent_on_the_guest": 31}, "lowest_empty_orbital": {"eV": 3.95, "percent_on_the_guest": 7}}, "+1": {"nearest_atoms_Å": {"O": [1.74], "Zr": [2.46, 2.54], "Hf": [2.54]}, "guest_off_its_site_Å": 0.76, "largest_move_of_a_host_atom_Å": 0.59, "the_cell's_moment_μB": 0, "highest_filled_orbital": {"eV": 1.3, "percent_on_the_guest": 30}, "lowest_empty_orbital": {"eV": 3.97, "percent_on_the_guest": 12}}, "-1": {"nearest_atoms_Å": {"Zr": [2.36, 2.5, 2.79], "Hf": [2.41], "O": [2.63, 2.69, 2.76, 2.85, 2.86, 2.9]}, "guest_off_its_site_Å": 0.58, "largest_move_of_a_host_atom_Å": 0.3, "the_cell's_moment_μB": 0, "highest_filled_orbital": {"eV": 1.91, "percent_on_the_guest": 38}, "lowest_empty_orbital": {"eV": 4.55, "percent_on_the_guest": 0}}}}, "HSE06": {"moments_and_shares": "Hirshfeld's and Voronoi's, in our DFT code", "nearest_atoms_of_the_replaced_atom_Å": {"Zr": [2.04, 2.15], "Hf": [2.14], "O": [2.53]}, "by_charge": {"+5": {"nearest_atoms_Å": {"O": [1.62, 1.62, 2.37]}, "guest_off_its_site_Å": 1.43, "largest_move_of_a_host_atom_Å": 2.37, "the_cell's_moment_μB": 0, "highest_filled_orbital": {"eV": 0.88, "percent_on_the_guest": 33}, "lowest_empty_orbital": {"eV": 5.49, "percent_on_the_guest": 5}}, "+3": {"nearest_atoms_Å": {"Hf": [2.36], "Zr": [2.48]}, "guest_off_its_site_Å": 1.15, "largest_move_of_a_host_atom_Å": 0.65, "the_cell's_moment_μB": 0, "highest_filled_orbital": {"eV": 1.61, "percent_on_the_guest": 41}, "lowest_empty_orbital": {"eV": 5.11, "percent_on_the_guest": 19}}, "+1": {"nearest_atoms_Å": {"O": [1.72], "Zr": [2.46, 2.54], "Hf": [2.54]}, "guest_off_its_site_Å": 0.76, "largest_move_of_a_host_atom_Å": 0.6, "the_cell's_moment_μB": 0, "highest_filled_orbital": {"percent_on_the_guest": 41}, "lowest_empty_orbital": {"eV": 5.17, "percent_on_the_guest": 24}}, "-1": {"nearest_atoms_Å": {"Zr": [2.37, 2.51, 2.78], "Hf": [2.43], "O": [2.63, 2.69, 2.75, 2.82, 2.86, 2.9, 2.95]}, "guest_off_its_site_Å": 0.6, "largest_move_of_a_host_atom_Å": 0.31, "the_cell's_moment_μB": 0, "highest_filled_orbital": {"eV": 2.33, "percent_on_the_guest": 50}, "lowest_empty_orbital": {"eV": 5.73, "percent_on_the_guest": 1}}}}, "DD-RSH-CAM": {"moments_and_shares": "Hirshfeld's and Voronoi's, in our DFT code", "nearest_atoms_of_the_replaced_atom_Å": {"Zr": [2.03, 2.13], "Hf": [2.15], "O": [2.52]}, "by_charge": {"+5": {"nearest_atoms_Å": {"O": [1.6, 1.61, 2.4]}, "guest_off_its_site_Å": 1.46, "largest_move_of_a_host_atom_Å": 2.35, "the_cell's_moment_μB": 0, "highest_filled_orbital": {"eV": 1.12, "percent_on_the_guest": 35}, "lowest_empty_orbital": {"eV": 6.5, "percent_on_the_guest": 5}}, "+3": {"nearest_atoms_Å": {"Hf": [2.36], "Zr": [2.48]}, "guest_off_its_site_Å": 1.16, "largest_move_of_a_host_atom_Å": 0.66, "the_cell's_moment_μB": 0, "highest_filled_orbital": {"eV": 1.98, "percent_on_the_guest": 42}, "lowest_empty_orbital": {"eV": 6.06, "percent_on_the_guest": 19}}, "+1": {"nearest_atoms_Å": {"O": [1.71], "Zr": [2.46, 2.52], "Hf": [2.56]}, "guest_off_its_site_Å": 0.78, "largest_move_of_a_host_atom_Å": 0.62, "the_cell's_moment_μB": 0, "highest_filled_orbital": {"eV": 1.98, "percent_on_the_guest": 43}, "lowest_empty_orbital": {"eV": 6.18, "percent_on_the_guest": 24}}, "-1": {"nearest_atoms_Å": {"Zr": [2.38, 2.5, 2.82], "Hf": [2.44], "O": [2.63, 2.69, 2.74, 2.82, 2.85, 2.92]}, "guest_off_its_site_Å": 0.61, "largest_move_of_a_host_atom_Å": 0.33, "the_cell's_moment_μB": 0, "highest_filled_orbital": {"eV": 2.71, "percent_on_the_guest": 51}, "lowest_empty_orbital": {"eV": 6.71, "percent_on_the_guest": 1}}}}}, "structure": {"host": {"relaxed_in": "r²SCAN", "relaxed_by": "our DFT code", "cell": {"a": 5.051, "b": 5.078, "c": 5.266, "beta": 90.03}, "sites": [["Hf", "2a", 0.2324, 0, 0.032], ["Zr", "2a", 0.234, 0.501, 0.4687], ["O", "2a", 0.0368, 0.2497, 0.7328], ["O", "2a", 0.0386, 0.7501, 0.7708], ["O", "2a", 0.428, 0.1385, 0.3663], ["O", "2a", 0.4337, 0.6431, 0.1328]], "starting_structure": "an ordered model of a disordered alloy, made by putting other elements into a structure from the Materials Project or the Crystallography Open Database and relaxing it with the learned potential PET-OMat"}, "defect_in_r²SCAN": {"supercell_vectors_Å": [[-0.005, 0.0, 10.532], [10.099, 0.0, 5.265], [-0.002, 10.155, 5.266]], "the_16_nearest_atoms_from_the_guest_by_charge_Å": {"+5": [["O", 1.0, 0.94, -0.81], ["O", -1.12, -0.24, -1.14], ["O", -0.83, 1.13, 0.81], ["O", -1.07, -1.22, 1.73], ["O", 1.11, -1.74, -1.65], ["O", 1.65, 0.8, 1.98], ["Zr", 0.35, -2.66, 0.26], ["Zr", -2.7, -0.2, 0.38], ["O", 2.02, -1.79, 0.91], ["Hf", 0.37, -0.23, -2.82], ["Zr", 0.22, 2.87, -0.02], ["Zr", 2.92, 0.07, 0.4], ["Hf", 0.15, -0.07, 3.12], ["O", 1.89, 0.93, -3.27], ["O", -1.24, -3.5, -1.2], ["O", -3.27, 0.78, 2.07]], "+3": [["O", -0.29, -1.56, -0.47], ["O", 0.15, 0.69, -1.51], ["Hf", -2.01, 0.14, -1.17], ["Zr", 1.66, 0.03, 1.85], ["O", 2.29, 1.37, 0.1], ["O", 2.38, -1.25, 0.24], ["O", 0.34, -1.73, 2.15], ["O", -2.83, -1.2, 0.19], ["Zr", -1.41, -2.48, 1.35], ["O", -2.85, 1.45, 0.12], ["Hf", 1.41, -2.54, -1.4], ["Hf", 1.34, 2.68, -1.3], ["O", -0.4, 3.27, -0.43], ["Zr", -1.47, 2.73, 1.34], ["O", 0.35, 0.8, 3.31], ["O", 0.34, -1.78, -3.08]], "+1": [["O", -1.08, 0.74, 1.14], ["Zr", 2.38, -0.4, 0.47], ["Hf", -0.73, -0.34, -2.41], ["Zr", -0.57, 2.48, -0.07], ["O", -2.02, 1.01, -1.3], ["O", 1.3, 0.3, 2.28], ["O", -1.57, -1.62, 1.64], ["O", 0.43, -2.1, -1.79], ["Zr", -0.53, -2.78, -0.01], ["O", 1.3, -2.37, 0.87], ["O", -2.09, -1.65, -1.18], ["Zr", -2.93, -0.38, 0.28], ["Hf", -0.47, -0.41, 3.04], ["O", 1.15, 2.9, 0.91], ["O", 1.05, 0.4, -3.06], ["O", 3.09, 0.92, -1.19]], "-1": [["Zr", 2.25, -0.36, 0.64], ["Hf", -0.81, -0.32, -2.25], ["Zr", -0.75, 2.37, 0.25], ["O", -2.15, 1.04, -1.1], ["O", -1.76, 1.09, 1.72], ["O", 1.12, 0.39, 2.5], ["Zr", -0.66, -2.71, 0.17], ["O", 1.17, -2.37, 1.06], ["O", 0.21, -2.28, -1.71], ["O", -2.23, -1.58, -0.99], ["O", -1.73, -1.55, 1.83], ["Zr", -2.96, -0.26, 0.53], ["O", 0.93, 0.43, -2.95], ["Hf", -0.69, -0.27, 3.15], ["O", 2.96, 0.96, -1.02], ["O", 1.0, 2.93, 1.12]]}}}, "notes": {"on all the methods": ["Charges from +5 to −1 were calculated, in a supercell of 96 atoms whose images lie 10.5 Å apart. There, at one mean-value k-point, away from Γ, VASP relaxed 283 defect structures with PBEsol, and then, with r²SCAN, the best at each charge that the defect held. A relaxation stops, often at its first step in the second functional, once it is predicted to gain under 4 meV more in the first or 8 meV in the second (16 after its first step), and that gain is counted. One that runs out of steps may have up to 50 meV left. The size correction (after Kumagai and Oba) uses a static permittivity of 20 to 26 by axis. Of the structures in PBEsol, 56 began from random distortions on the reported site, at charges of +5, +3, +2, +1, 0 and −1. Where PBEsol left other forms near the best there, the lowest few were relaxed in r²SCAN too. Last, 13 in PBEsol began from the best structure of a nearby charge. That stage found no clearly lower state that is counted. Since the first supercell's size can decide between close structures, three more of them, at a charge of +5, were relaxed in r²SCAN in a larger one too. No clearly lower state came of that. Each of three sites of O had its own search through the charges. The numbers here are for the site O3, on which the defect costs least in r²SCAN, to within 0.05 eV, at a charge of +1. Of the four sites that O has, only three were calculated.", "The levels on the other sites are only for information, and are from r²SCAN's energies in the first supercell, counted from HSE06's valence-band top.", "Only the nearest neighbours are listed, so longer bonds may be left out.", "An element's sites are numbered in the order in which the structure lists them.", "Every value leaves out spin–orbit coupling, which in r²SCAN narrows the host's gap by 0.03 eV (1%).", "The host was relaxed with its symmetry kept. On a coarser k-mesh that both codes took, VASP's gap with the supercell's PAW files differs from our DFT code's in HSE06 by −0.027 eV (−0.5%), and in DD-RSH-CAM by −0.045 eV (−0.7%). The conduction-band bottom is set by our DFT code's gap, so depths below it from VASP's cells would change by as much against VASP's own.", "DD-RSH-CAM's share of exact exchange comes from the electronic permittivity in r²SCAN, and wasn't made self-consistent. Fitted to the screening in the random-phase approximation on r²SCAN's bands, its inverse range is 1.51 Å⁻¹.", "The search can still miss a lower structure. In 91 settled defects of a random sample, twelve further random starting structures at each charge that they held lowered the least energy at some Fermi level by over 0.1 eV in 11, in r²SCAN's first supercell. The median of those falls was 0.4 eV (17% of the gap), and the largest 1.9 eV. Counting unstable charges too, 27 of 424 states fell by over 0.1 eV. This record's values include no such further random structures.", "To scale any error here, 0.1 eV is 1.8% of this crystal's gap in HSE06. The tests and other runs of ours that the methods' notes cite mostly used earlier builds of the programs."], "on r²SCAN": ["Aligned by the mean electrostatic potential, HSE06's valence-band top lies 0.73 eV below r²SCAN's, and its conduction-band bottom 0.41 eV above r²SCAN's, whose gap is 4.57 eV with the supercell's settings. Unless it is said below, a deep level stays put while those edges move, so its depth changes by that edge's shift.", "With r²SCAN, VASP also relaxed the states that are stable or nearly so in a larger supercell, of 192 atoms whose images lie 14.3 Å apart, and corrected them likewise. That changed their energies by +0.44 eV at +5, +0.29 eV at +4, +0.14 eV at +3, 0.00 eV at +2, +0.03 eV at +1, +0.01 eV at 0 and +0.01 eV at −1. The results include those changes, while the structures and the relaxation that follows a capture are the first cell's. Any other charge takes the change of the nearest one that was repeated. Counting from the valence-band top, the first cell alone gave (+5/+3) at 2.61 eV; (+3/+1) at 2.81 eV; (+1/−1) at 3.22 eV. A still larger cell might move (+5/+3) by up to as much again, either way.", "The level (+5/+3) takes more than one electron at once (negative U), and there the charge +4 lies 0.69 eV higher. The level (+3/+1) takes more than one electron at once (negative U), and there the charge +2 lies 0.36 eV higher. The level (+1/−1) takes more than one electron at once, but there the charge 0 lies 0.09 eV higher, so near that a negative U isn't shown.", "These energies put the crystal 19 meV per atom above its competing phases of other formulas, which is within the functional's error, so it is taken as level with them, which narrows the chemical potentials' range or fixes them.", "At a charge of −1 the defect can capture a hole from the valence-band top, which frees 3.12 eV. The atoms then move, by 2.1 amu^½ Å in mass-weighted distance, and give 0.88 eV to phonons, so the emission peaks at 2.23 eV. Of that relaxation, 0.30 eV is the correction for the cell's size, mostly for the ions' polarisation beyond it. The motion and its forces are only those within the cell. By the forces that set off that motion, the phonons' mean energy is 58 meV, and so the Huang–Rhys factor is 15. That makes the band 0.53 eV wide at half its height in the cold, and 0.59 eV at 300 K. The two states' parabolas cross 1.4 eV up, which is the classical barrier to capture without light. Any error in HSE06's gap passes into these energies. This capture is at the level (0/−1), 3.12 eV above the valence-band top and 2.59 eV below the conduction-band bottom. That isn't among the levels above, since the state at a charge of 0 misses being stable by 0.09 eV where it comes nearest. Stiff modes rule the phonons' mean energy, so the Huang–Rhys factor is a lower bound. The hole is taken from its band's edge, though by this method it first traps itself in this crystal, by 0.58 eV, which would lower the zero-phonon line by as much. In our tests of an earlier version of this method in GaN, emission peaks were 0.15 to 0.9 eV too low, or 4 to 26% of its gap.", "At a charge of +5 the correction for the cell's size is 2.1 eV. It takes the charge as a point, and hasn't been tested here at so high a charge, so what rests on that state is less sure than usual. The search stops at a charge of +5, though the defect may have more electrons to lose. So a level may be missing, and the formation energy too high where the Fermi level is low. Runs beyond it were made, but some didn't settle or moved atoms too far out for this cell.", "O₂ is taken as no richer than at 1000 K and 1 bar, and all else is at 0 K. With the Fermi level less than 1.85 eV above the valence-band top its energy is below zero, so it would form until it had pushed the Fermi level back.", "The size correction reaches 2.1 eV in the first supercell, so the energy at a charge of +5 and +4 is less sure. HSE06 often makes so wide a gap too narrow, by a few tenths of an eV or, in the widest, by over 2 eV, so levels may lie further from one edge or both than is given, and one just inside the true gap may be missed. The edges' error also passes into the formation energies of charged states, and of those with a shallow or localised carrier.", "The chemical potentials rest on energies at 0 K in r²SCAN, by our DFT code, of the elements, the host and any competing phases, each relaxed within its symmetry and searched for lower magnetic states in small cells. Those phases were picked from lists of known and predicted crystals by earlier calculations and learned potentials' estimates, so one may have been missed. Unmeasured cells that seem to be only the host with a little of the guest weren't counted.", "The formation energy depends only on the difference between the two chemical potentials, and other pairs may give the same."], "on HSE06": ["Our DFT code then relaxed the perfect cell and seven of the defect's structures in HSE06, on the same lattice. The perfect cell's atoms moved by up to 0.02 Å, which gained 0.13 eV, and the defect's structures were given the same moves beforehand. The valence-band top and the gap of 5.74 eV are HSE06's by our DFT code for the crystal's own cell, whose atoms were relaxed likewise, but on a k-mesh and with its symmetry kept. That widened the gap by 0.03 eV.", "At each structure's end our DFT code searched for a lower electronic state, with the net spin free. The atoms were held in that search, so it can miss a state that is lower only once they have moved. For the states that count it found none more than 0.03 eV lower.", "With r²SCAN, VASP also relaxed the states that are stable or nearly so in a larger supercell, of 192 atoms whose images lie 14.3 Å apart, and corrected them likewise. That changed their energies by +0.44 eV at +5, +0.29 eV at +4, +0.14 eV at +3, 0.00 eV at +2, +0.03 eV at +1, +0.01 eV at 0 and +0.01 eV at −1. HSE06 wasn't run in that cell, and its energies at those charges are given the same changes. A still larger cell might move a level by up to as much again, either way. Any other charge takes the change of the nearest one that was repeated.", "As the Fermi level rises through the gap, the defect's charge goes from +5 to +3, then +1, then −1. (+5/+3) lies 2.66 eV above the valence-band top and 3.08 eV below the conduction-band bottom. It takes more than one electron at once (negative U), and there the charge +4 lies 0.91 eV higher. (+3/+1) lies 2.84 eV above the valence-band top and 2.89 eV below the conduction-band bottom. It takes more than one electron at once (negative U), and there the charge +2 lies 0.44 eV higher. (+1/−1) lies 3.32 eV above the valence-band top and 2.42 eV below the conduction-band bottom. It takes more than one electron at once (negative U), and there the charge 0 lies 0.19 eV higher.", "Counting from the valence-band top, the study from r²SCAN's energies, in HSE06's gap of 5.71 eV on r²SCAN's structure, has (+5/+3) at 2.47 eV; (+3/+1) at 2.76 eV; (+1/−1) at 3.21 eV.", "The defect's own relaxation in HSE06 gained 0.04 eV at +5, 0.04 eV at +4, 0.04 eV at +3, 0.02 eV at +2, 0.02 eV at +1, 0.02 eV at 0 and 0.02 eV at −1.", "The following capture's numbers are only for information, and aren't settled, since one of its two states isn't counted as stable. At a charge of −1 the defect can capture a hole from the valence-band top, which frees 3.13 eV. The atoms then move, by 2.2 amu^½ Å in mass-weighted distance, and give 0.90 eV to phonons, so the emission peaks at 2.23 eV. Of that relaxation, 0.31 eV is the correction for the cell's size, mostly for the ions' polarisation beyond it. The motion and its forces are only those within the cell. By the forces that set off that motion, the phonons' mean energy is 60 meV, and so the Huang–Rhys factor is 15. That makes the band 0.55 eV wide at half its height in the cold, and 0.60 eV at 300 K. The two states' parabolas cross 1.4 eV up, which is the classical barrier to capture without light. Any error in HSE06's gap passes into these energies. This capture is at the level (0/−1), 3.13 eV above the valence-band top and 2.61 eV below the conduction-band bottom. That isn't among the levels above, since the state at a charge of 0 misses being stable by 0.19 eV where it comes nearest.", "At a charge of +5 the correction for the cell's size is 1.4 eV. It takes the charge as a point, and hasn't been tested here at so high a charge, so what rests on that state is less sure than usual. The search stops at a charge of +5, though the defect may have more electrons to lose. So a level may be missing where the Fermi level is low. Runs beyond it were made, but some didn't settle or moved atoms too far out for this cell.", "HSE06 often makes so wide a gap too narrow, by a few tenths of an eV or, in the widest, by over 2 eV, so levels may lie further from one edge or both than is given, and one just inside the true gap may be missed."], "on DD-RSH-CAM": ["Our DFT code then relaxed the perfect cell and seven of the defect's structures in DD-RSH-CAM, on the same lattice. The perfect cell's atoms moved by up to 0.06 Å, which gained 0.25 eV, and the defect's structures were given the same moves beforehand. The valence-band top and the gap of 6.72 eV are DD-RSH-CAM's by our DFT code for the crystal's own cell, whose atoms were relaxed likewise, but on a k-mesh and with its symmetry kept. That widened the gap by 0.06 eV. DD-RSH-CAM's share of exact exchange falls from 100% at short range to 20% at long range, which is the inverse of the crystal's electronic permittivity, and is half way between at 0.3 Å. Where a band edge is made of d levels whose shell isn't full, DD-RSH-CAM's gap can be far too wide: by 1 to 3 eV in the monoxides from MnO to NiO (Liu et al., 2020, J. Phys.: Condens. Matter 32, 015502). In our tests it is 0.7 eV too wide in TiO₂, whose shell is empty, and in LiCoO₂, whose cobalt has no moment, it is 6.5 eV where HSE06 gives 4.2.", "At each structure's end our DFT code searched for a lower electronic state, with the net spin free. The atoms were held in that search, so it can miss a state that is lower only once they have moved. For the states that count it found none more than 0.03 eV lower.", "With r²SCAN, VASP also relaxed the states that are stable or nearly so in a larger supercell, of 192 atoms whose images lie 14.3 Å apart, and corrected them likewise. That changed their energies by +0.44 eV at +5, +0.29 eV at +4, +0.14 eV at +3, 0.00 eV at +2, +0.03 eV at +1, +0.01 eV at 0 and +0.01 eV at −1. DD-RSH-CAM wasn't run in that cell, and its energies at those charges are given the same changes. A still larger cell might move a level by up to as much again, either way. Any other charge takes the change of the nearest one that was repeated.", "As the Fermi level rises through the gap, the defect's charge goes from +5 to +3, then +1, then −1. (+5/+3) lies 3.42 eV above the valence-band top and 3.30 eV below the conduction-band bottom. It takes more than one electron at once (negative U), and there the charge +4 lies 1.01 eV higher. (+3/+1) lies 3.54 eV above the valence-band top and 3.19 eV below the conduction-band bottom. It takes more than one electron at once (negative U), and there the charge +2 lies 0.44 eV higher. (+1/−1) lies 3.97 eV above the valence-band top and 2.76 eV below the conduction-band bottom. It takes more than one electron at once (negative U), and there the charge 0 lies 0.21 eV higher.", "Counting from the valence-band top, the study from r²SCAN's energies, in HSE06's gap of 5.7 eV, has (+5/+3) at 2.47 eV; (+3/+1) at 2.76 eV; (+1/−1) at 3.21 eV. That puts (+5/+3) 3.24 eV, (+3/+1) 2.95 eV and (+1/−1) 2.50 eV below HSE06's conduction-band bottom.", "At a charge of +1, it has 1 O at 1.71 Å, where O had 2 Zr at 2.03 to 2.13 Å and 1 Hf at 2.16 Å (of which 1 Hf is now 2.56 Å away and 2 Zr are now 2.46 to 2.52 Å away), and lies 0.8 Å off the site.", "The defect's own relaxation in DD-RSH-CAM gained 0.16 eV at +5, 0.12 eV at +4, 0.10 eV at +3, 0.09 eV at +2, 0.09 eV at +1, 0.06 eV at 0 and 0.06 eV at −1.", "The following capture's numbers are only for information, and aren't settled, since one of its two states isn't counted as stable. At a charge of −1 the defect can capture a hole from the valence-band top, which frees 3.76 eV. The atoms then move, by 2.1 amu^½ Å in mass-weighted distance, and give 0.87 eV to phonons, so the emission peaks at 2.89 eV. Of that relaxation, 0.32 eV is the correction for the cell's size, mostly for the ions' polarisation beyond it. The motion and its forces are only those within the cell. By the forces that set off that motion, the phonons' mean energy is 61 meV, and so the Huang–Rhys factor is 14. That makes the band 0.54 eV wide at half its height in the cold, and 0.60 eV at 300 K. The two states' parabolas cross 2.4 eV up, which is the classical barrier to capture without light. Any error in DD-RSH-CAM's gap passes into these energies. This capture is at the level (0/−1), 3.76 eV above the valence-band top and 2.96 eV below the conduction-band bottom. That isn't among the levels above, since the state at a charge of 0 misses being stable by 0.21 eV where it comes nearest. In that state, with one unpaired electron and 54% of the atoms' spin on one P, it has 2 Zr at 2.38 to 2.53 Å, 1 Hf at 2.49 Å and 5 O at 2.60 to 2.83 Å, where O had 2 Zr at 2.03 to 2.13 Å, 1 Hf at 2.16 Å and 4 O at 2.53 to 2.99 Å, and lies 0.5 Å off the site.", "At a charge of +5 the correction for the cell's size is 1.5 eV. It takes the charge as a point, and hasn't been tested here at so high a charge, so what rests on that state is less sure than usual. The search stops at a charge of +5, though the defect may have more electrons to lose. So a level may be missing where the Fermi level is low. Runs beyond it were made, but some didn't settle or moved atoms too far out for this cell."]}, "run_times": ["HSE06 single point, with a search for lower states, in our DFT code, 2 runs (96 atoms): 774 to 902 s each on 8 vCPUs (AMD EPYC).", "HSE06 relaxation, with a search for lower states, in our DFT code, 8 runs (96 atoms): 505 to 4,594 s each on 8 vCPUs (AMD EPYC, Intel Xeon).", "HSE06 band edges of the host in our DFT code (12 atoms): 17 s on 16 vCPUs (AMD EPYC).", "HSE06 relaxation of the host's own cell in our DFT code (12 atoms): 60 s on 8 vCPUs (Intel Xeon).", "HSE06 band edges of the host in our DFT code (12 atoms): 54 s on 8 vCPUs (Intel Xeon).", "DD-RSH-CAM single point, with a search for lower states, in our DFT code, 2 runs (96 atoms): 1,083 to 1,252 s each on 8 vCPUs (AMD EPYC).", "DD-RSH-CAM relaxation, with a search for lower states, in our DFT code, 8 runs (96 atoms): 1,147 to 5,424 s each on 8 vCPUs (AMD EPYC, Intel Xeon).", "DD-RSH-CAM band edges of the host in our DFT code (12 atoms): 31 s on 16 vCPUs (AMD EPYC).", "DD-RSH-CAM relaxation of the host's own cell in our DFT code (12 atoms): 119 s on 8 vCPUs (AMD EPYC).", "DD-RSH-CAM band edges of the host in our DFT code (12 atoms): 67 s on 8 vCPUs (AMD EPYC).", "HSE06 single point of a reference in our DFT code, 2 runs (2 to 4 atoms): 10 to 20 s each on 8 vCPUs (AMD EPYC).", "r²SCAN single point, with a search for lower states, in our DFT code, 5 runs (96 atoms): 56 to 247 s each on 8 vCPUs (AMD EPYC, Intel Xeon).", "r²SCAN single point of a reference in our DFT code, 2 runs (2 to 4 atoms): 3 to 9 s each on 8 vCPUs (AMD EPYC).", "G₀W₀ of the host in our DFT code (12 atoms): 27 s on 16 vCPUs (AMD EPYC).", "G₀W₀ of a doped supercell in our DFT code, 4 runs (96 atoms): 109 to 287 s each on 16 vCPUs (AMD EPYC, Intel Xeon)."]}